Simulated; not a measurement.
{"material": "amorphous SiO₂/largely crystalline HfO₂ with an oxide layer of V, at 10.9×10¹⁴ cations/cm²", "family": "thinner and thicker dipole layers between amorphous silica and largely crystalline hafnia", "design": {"dopant": "V", "codopant": null, "share": 50, "cations": 12}, "added_cations_1e14_per_cm2": {"V": 10.88}, "method": "Learned potentials made this structure. NEP89 quenched the two films, and PET-MAD relaxed them, and then, with every mass set to 25 u, melted the middle of the stack at 5000 K, held it at 3200 K for 4.5 ps, cooled it to 1400 K in 9 ps and then to 100 K, and relaxed it. r²SCAN at 500 eV (PAW, Γ point, dipole correction) then relaxed it for up to 12 steps, towards 0.12 eV/Å. Atoms tagged 0 stayed where the potentials put them, and those tagged 2 moved as one body. The undoped stacks' and crystalline oxides' values were calculated beforehand in the DFT code, with the same PAW files. A threshold shift is the vacuum step of a blank, which is the same stack with a layer of HfO₂, less this stack's. Each film's order is measured by the strongest Bragg peak of its outermost 12 cations, which is 1 in a perfect crystal. With only that many atoms, even a glass has a sizeable peak by chance. They are mostly atoms that are held during the melt, so either film can be less ordered nearer the layer. A cell counts only if a chain of bonds to oxygen joins the silica to the hafnia. By our own rule, a bond is within 1.25 times the sum of two covalent radii, or 3.1 Å for Ag, Cd, Hg, Tl, Pb, Bi and Po. This test wasn't applied to the blank's cells, or to those of the check against measurements. The blank's layer has as many cations as this one. What HSE06 adds to the blank is taken from a blank with eight.", "check_against_measurements": "At this dose the method failed its check. With La, Al and Y, mean shifts from the blank were 0.37 V off, where predicting no shift gives 0.29, though the three came out in the measured order. From the stack with no layer, which wasn't the check's zero, they were 0.20 V off. The measured values were interpolated or scaled from other doses, and the other elements and quantities are unchecked at this one. No measured shift was compared for V.", "limits": "There is no silicon channel, gate metal or fixed charge, and the layer was put at the interface by hand. The potentials have no explicit long-range electrostatics. PET-MAD's energies favour large dipoles more than r²SCAN's do, so it probably exaggerates differences between layers. The slab's free faces can set its gap. The melt's height is fixed by an assumed volume for each oxide, which the added thickness mostly repeats.", "zero_of_the_shifts": "The blank only adds HfO₂ to HfO₂, which should shift nothing, yet its vacuum step lies 0.41 ± 0.05 V from that of the stack with no layer, for an unknown cause. So the zero of these shifts is unsure by about that much, and those from the blank were mostly more negative than the measured ones.", "threshold_shift_of_all_cells_V": {"mean": -0.652, "standard_error": 0.079, "cells": 111, "mean_from_the_stack_with_no_layer": -0.259}, "r2SCAN": {"vacuum_step_hafnia_less_silica_eV": -0.975, "slab_gap_eV": 1.916, "highest_filled_state_shares": {"O": 0.95, "Si": 0.0, "Hf": 0.04, "V": 0.01}, "lowest_empty_state_shares": {"O": 0.23, "Si": 0.02, "Hf": 0.0, "V": 0.76}, "threshold_shift_V": -0.477, "largest_force_left_eV_per_angstrom": 0.774, "dopants": {"V": {"effective_coordination_number": 3.74, "oxygen_bond_angstrom": 1.71, "share_of_its_oxygens_on_Si": 0.27, "share_of_its_oxygens_on_Hf": 0.34}}, "strongest_Bragg_peak_of_the_outermost": {"Hf": 1.0, "Si": 0.85}, "fewest_bonds_to_cut_to_part_the_films": 5, "Si_O_Si_bridges": 42, "oxygens_on_one_Si": 12, "O_O_bonds": 0}, "structure_from_the_learned_potentials": {"cell_angstrom": [10.5, 10.5, 32.0], "elements": "O Si O Si O O Si Si O Si O Si O O O O Si O O O O Si Si O O O Si O O O O O Si O O O O Si O O O O Si O O Si Si Si O O O Si O O Si O O O O O O Si Si O O O O O Si Si Si Si O O O O O Hf O Hf O Hf O O O O Hf O O O Hf O O O Hf Hf O O O O O Hf O O O Hf O O O O O Hf Hf Hf Hf Hf Hf O O Hf O O O O Hf Hf O Hf O O Hf O Hf O O O O Hf Hf Hf O O O O O V O V V O O O O O V O O O O O O V V O O V O O O O V V O V V O O O V O O O O O O O", "tags": "110001111000001110101000011001101010100010010100000011001001111111111100121211121111221212211211111221221222122112122122212212122222111122121211111111111111111111111111111111111111111111", "positions_angstrom": [[1.512, 0.533, 17.022], [5.783, 6.301, 12.801], [5.775, 4.204, 5.657], [0.482, 7.724, 6.3], [7.397, 4.171, 7.667], [2.925, 3.737, 10.066], [5.517, 0.001, 10.861], [2.198, 4.149, 11.439], [5.755, 1.278, 11.794], [7.151, 4.893, 6.22], [1.87, 5.605, 8.536], [2.647, 4.184, 8.546], [4.549, 8.046, 6.558], [10.038, 4.964, 7.532], [6.986, 2.393, 9.737], [6.096, 5.926, 11.232], [5.995, 6.963, 9.983], [0.224, 9.252, 5.756], [7.447, 7.724, 9.928], [6.677, 8.81, 7.671], [8.159, 2.27, 12.145], [1.114, 0.074, 6.209], [10.056, 5.0, 5.901], [2.691, 8.866, 8.461], [0.391, 0.531, 7.577], [0.619, 3.937, 11.299], [2.181, 3.342, 14.14], [0.072, 7.45, 7.876], [1.223, 1.496, 5.427], [10.194, 6.062, 10.046], [8.913, 5.006, 15.255], [8.544, 4.627, 5.396], [3.426, 8.885, 9.918], [0.797, 4.043, 5.42], [2.287, 1.928, 14.895], [3.434, 2.932, 5.712], [6.751, 10.22, 9.864], [5.918, 7.465, 7.189], [4.088, 4.281, 7.811], [10.306, 6.548, 5.418], [2.401, 5.726, 11.779], [8.363, 1.619, 7.762], [0.286, 5.98, 8.556], [8.876, 3.864, 10.186], [2.669, 10.062, 6.262], [4.56, 5.032, 15.148], [9.507, 0.617, 8.384], [7.537, 9.067, 9.017], [5.611, 6.534, 8.482], [2.092, 7.518, 6.248], [8.942, 9.605, 8.489], [4.738, 3.371, 6.614], [5.577, 5.104, 13.847], [9.5, 1.269, 9.926], [7.131, 2.637, 8.151], [1.788, 3.089, 7.674], [4.378, 7.098, 12.716], [5.706, 2.26, 7.385], [6.842, 6.506, 6.252], [4.374, 6.526, 15.716], [4.04, 10.386, 10.188], [8.417, 2.357, 10.543], [2.84, 7.2, 12.246], [4.745, 7.978, 10.125], [2.694, 3.168, 12.607], [1.676, 9.828, 14.67], [9.479, 3.063, 16.888], [2.47, 8.294, 11.092], [1.351, 0.733, 15.425], [9.809, 4.836, 11.028], [1.808, 2.898, 6.036], [3.081, 8.616, 6.896], [10.292, 9.209, 17.779], [1.941, 9.04, 26.6], [8.873, 0.244, 22.812], [5.441, 9.038, 26.596], [5.407, 5.516, 22.904], [0.168, 6.92, 22.454], [6.617, 8.907, 21.044], [3.692, 2.64, 26.162], [0.27, 8.31, 20.944], [3.71, 1.686, 22.448], [1.946, 2.78, 22.784], [5.337, 8.064, 22.993], [3.694, 4.11, 24.771], [7.194, 4.108, 24.78], [5.41, 4.291, 21.179], [1.95, 6.597, 26.544], [1.95, 8.004, 22.72], [0.191, 4.112, 24.783], [7.191, 2.636, 26.166], [9.63, 6.619, 17.244], [5.474, 2.731, 22.655], [8.941, 6.596, 26.551], [3.618, 6.796, 22.503], [0.203, 1.661, 22.434], [2.245, 7.723, 13.659], [10.278, 1.049, 15.124], [1.937, 5.477, 22.977], [1.945, 3.788, 26.592], [7.196, 1.383, 24.58], [3.339, 8.142, 15.436], [3.7, 6.638, 24.586], [0.184, 1.386, 24.585], [0.218, 3.07, 20.947], [5.444, 5.227, 25.068], [0.189, 9.358, 24.786], [7.194, 6.636, 24.589], [6.849, 7.402, 13.411], [3.69, 9.358, 24.779], [8.94, 3.787, 26.6], [8.962, 4.324, 21.211], [1.921, 4.213, 21.343], [3.693, 7.889, 26.173], [1.965, 9.471, 21.261], [0.191, 7.891, 26.179], [8.942, 5.228, 25.076], [1.942, 0.261, 22.914], [5.443, 1.344, 26.532], [7.192, 7.888, 26.176], [3.69, 1.383, 24.58], [0.274, 0.276, 20.954], [7.194, 9.355, 24.782], [5.443, 6.594, 26.545], [9.14, 9.504, 21.067], [0.19, 2.64, 26.17], [7.17, 5.678, 21.023], [5.442, 10.472, 25.063], [0.194, 6.639, 24.594], [8.94, 9.039, 26.604], [1.94, 10.475, 25.069], [5.439, 3.786, 26.593], [7.15, 6.938, 22.499], [3.637, 3.036, 20.918], [7.187, 10.432, 13.773], [8.913, 5.562, 22.932], [1.94, 1.348, 26.537], [8.94, 10.475, 25.07], [7.292, 1.723, 22.389], [1.945, 5.228, 25.07], [6.485, 2.344, 18.27], [8.938, 1.345, 26.543], [8.383, 8.416, 19.463], [3.578, 5.507, 21.009], [7.855, 2.114, 14.995], [1.979, 9.389, 17.581], [3.586, 9.445, 16.969], [8.985, 1.705, 16.09], [6.886, 8.472, 18.606], [0.632, 3.839, 14.18], [5.584, 0.198, 22.883], [1.698, 7.923, 16.604], [5.556, 9.343, 12.035], [9.135, 5.262, 12.432], [6.06, 4.052, 17.74], [9.132, 4.546, 19.162], [2.154, 9.31, 19.216], [4.964, 9.185, 14.663], [9.616, 8.715, 15.222], [5.708, 2.542, 13.912], [0.263, 5.545, 21.055], [9.316, 8.235, 16.901], [0.449, 8.459, 14.081], [0.793, 4.682, 17.774], [8.376, 0.653, 17.473], [7.25, 0.927, 18.748], [8.835, 8.06, 22.484], [3.851, 0.143, 21.146], [5.049, 4.02, 16.303], [6.118, 10.172, 18.621], [6.803, 1.677, 13.2], [9.723, 4.808, 17.627], [5.862, 7.298, 18.831], [9.936, 5.139, 14.033], [6.206, 9.054, 13.576], [8.952, 2.815, 22.718], [7.197, 3.179, 20.934], [7.33, 4.957, 17.398], [5.141, 9.313, 21.737], [7.53, 8.419, 16.959], [0.204, 6.624, 14.209], [3.09, 4.51, 14.747], [5.294, 4.574, 19.122], [7.862, 0.731, 20.388], [3.834, 8.276, 21.067], [10.374, 8.878, 12.69]]}, "structure_after_r2SCAN": {"cell_angstrom": [10.5, 10.5, 32.0], "elements": "O Si O Si O O Si Si O Si O Si O O O O Si O O O O Si Si O O O Si O O O O O Si O O O O Si O O O O Si O O Si Si Si O O O Si O O Si O O O O O O Si Si O O O O O Si Si Si Si O O O O O Hf O Hf O Hf O O O O Hf O O O Hf O O O Hf Hf O O O O O Hf O O O Hf O O O O O Hf Hf Hf Hf Hf Hf O O Hf O O O O Hf Hf O Hf O O Hf O Hf O O O O Hf Hf Hf O O O O O V O V V O O O O O V O O O O O O V V O O V O O O O V V O V V O O O V O O O O O O O", "tags": "110001111000001110101000011001101010100010010100000011001001111111111100121211121111221212211211111221221222122112122122212212122222111122121211111111111111111111111111111111111111111111", "positions_angstrom": [[1.396, 0.65, 17.095], [5.726, 6.461, 12.871], [5.775, 4.204, 5.657], [0.482, 7.724, 6.3], [7.397, 4.171, 7.667], [2.922, 3.826, 10.108], [5.538, 0.076, 10.852], [2.239, 4.3, 11.5], [5.819, 1.364, 11.768], [7.151, 4.893, 6.22], [1.87, 5.605, 8.536], [2.647, 4.184, 8.546], [4.549, 8.046, 6.558], [10.038, 4.964, 7.532], [7.031, 2.424, 9.742], [6.014, 6.031, 11.306], [5.957, 6.997, 9.996], [0.224, 9.252, 5.756], [7.424, 7.733, 9.934], [6.677, 8.81, 7.671], [8.287, 2.272, 12.095], [1.114, 0.074, 6.209], [10.056, 5.0, 5.901], [2.691, 8.866, 8.461], [0.391, 0.531, 7.577], [0.666, 4.025, 11.376], [2.205, 3.59, 14.282], [0.072, 7.45, 7.876], [1.223, 1.496, 5.427], [10.193, 6.08, 10.041], [8.682, 5.242, 15.025], [8.544, 4.627, 5.396], [3.422, 8.965, 9.922], [0.797, 4.043, 5.42], [2.344, 2.158, 15.032], [3.434, 2.932, 5.712], [6.766, 10.238, 9.86], [5.918, 7.465, 7.189], [4.088, 4.281, 7.811], [10.306, 6.548, 5.418], [2.394, 5.899, 11.79], [8.363, 1.619, 7.762], [0.286, 5.98, 8.556], [9.017, 3.815, 10.081], [2.669, 10.062, 6.262], [4.585, 5.288, 15.336], [9.507, 0.617, 8.384], [7.537, 9.067, 9.017], [5.611, 6.534, 8.482], [2.092, 7.518, 6.248], [8.942, 9.605, 8.489], [4.738, 3.371, 6.614], [5.529, 5.332, 13.983], [9.542, 1.23, 9.918], [7.131, 2.637, 8.151], [1.788, 3.089, 7.674], [4.334, 7.285, 12.794], [5.706, 2.26, 7.385], [6.842, 6.506, 6.252], [4.311, 6.804, 15.82], [4.071, 10.462, 10.143], [8.491, 2.35, 10.496], [2.796, 7.364, 12.328], [4.717, 8.021, 10.106], [2.749, 3.423, 12.747], [1.792, 10.008, 14.769], [9.661, 3.447, 16.847], [2.478, 8.464, 11.157], [1.424, 0.916, 15.492], [9.827, 4.831, 11.0], [1.808, 2.898, 6.036], [3.081, 8.616, 6.896], [10.178, 9.084, 18.254], [1.844, 9.211, 26.937], [8.686, 0.42, 22.981], [5.344, 9.209, 26.932], [5.333, 5.676, 23.239], [0.083, 7.088, 22.764], [6.304, 9.88, 20.905], [3.594, 2.812, 26.499], [0.195, 8.474, 21.22], [3.571, 1.896, 22.806], [1.836, 2.975, 23.115], [5.488, 8.232, 22.923], [3.597, 4.281, 25.108], [7.096, 4.28, 25.117], [5.316, 4.404, 21.483], [1.852, 6.768, 26.881], [1.865, 8.169, 23.024], [0.093, 4.284, 25.12], [7.093, 2.807, 26.503], [9.999, 6.422, 17.464], [5.354, 2.94, 23.032], [8.843, 6.767, 26.888], [3.608, 7.019, 22.784], [0.116, 1.826, 22.767], [2.164, 7.859, 13.749], [10.412, 1.327, 15.051], [1.855, 5.659, 23.278], [1.847, 3.96, 26.928], [7.098, 1.555, 24.917], [3.276, 8.421, 15.557], [3.602, 6.809, 24.922], [0.086, 1.558, 24.922], [0.127, 3.22, 21.304], [5.346, 5.398, 25.405], [0.091, 9.53, 25.123], [7.097, 6.808, 24.926], [6.804, 7.577, 13.441], [3.592, 9.529, 25.116], [8.842, 3.958, 26.936], [8.863, 4.403, 21.531], [1.829, 4.41, 21.636], [3.595, 8.06, 26.509], [1.881, 9.643, 21.574], [0.094, 8.063, 26.516], [8.844, 5.399, 25.412], [1.854, 0.428, 23.259], [5.345, 1.515, 26.869], [7.094, 8.06, 26.513], [3.593, 1.554, 24.917], [0.231, 0.448, 21.292], [7.096, 9.527, 25.118], [5.345, 6.765, 26.882], [9.088, 9.677, 21.296], [0.092, 2.811, 26.507], [7.107, 5.699, 21.339], [5.345, 10.643, 25.4], [0.096, 6.81, 24.931], [8.842, 9.21, 26.941], [1.842, 10.646, 25.405], [5.341, 3.957, 26.929], [7.14, 6.948, 22.856], [3.538, 3.225, 21.268], [7.138, 10.559, 13.783], [8.849, 5.698, 23.275], [1.842, 1.519, 26.873], [8.842, 10.647, 25.406], [7.146, 1.912, 22.823], [1.847, 5.4, 25.406], [6.836, 2.559, 18.2], [8.84, 1.516, 26.88], [8.124, 8.343, 20.025], [3.539, 5.704, 21.32], [7.986, 2.299, 14.868], [2.025, 9.626, 17.801], [3.598, 9.679, 17.143], [9.149, 2.037, 15.99], [6.935, 8.565, 18.835], [0.672, 4.161, 14.284], [5.417, 0.382, 23.239], [1.686, 8.179, 16.817], [5.501, 9.448, 12.046], [9.04, 5.209, 12.347], [6.161, 4.257, 17.983], [9.083, 4.445, 19.474], [2.104, 9.625, 19.45], [4.885, 9.406, 14.694], [9.818, 8.902, 15.537], [5.876, 2.866, 13.716], [0.124, 5.707, 21.364], [9.569, 8.087, 17.141], [0.398, 8.681, 14.17], [1.067, 4.468, 18.662], [8.697, 0.827, 17.176], [7.566, 1.057, 18.522], [8.712, 8.221, 22.73], [3.68, 0.414, 21.425], [5.203, 4.351, 16.487], [6.453, 10.292, 18.331], [6.891, 1.837, 13.144], [10.059, 4.723, 18.14], [5.67, 7.614, 18.978], [9.828, 5.336, 13.957], [6.133, 9.214, 13.608], [8.84, 2.982, 23.087], [7.1, 3.146, 21.232], [7.316, 5.334, 17.828], [5.022, 9.689, 21.894], [7.836, 8.149, 17.318], [-0.095, 6.948, 13.943], [3.131, 4.693, 14.975], [5.306, 4.523, 19.404], [8.345, 0.833, 19.982], [3.699, 8.522, 21.353], [10.259, 9.4, 12.941]]}, "notes_on_the_results": {"note": "This is one small cell. Its step scatters from cell to cell by 0.6 to 1.2 V, depending on the layer, so only the mean of many is a prediction. A state's shares are as the DFT code divides it among the atoms, and another division would give other shares. In 27 of the 111 cells in the mean, cutting 3 bonds or fewer would part the two films. The other 84 have a mean shift of −0.61 ± 0.08 V."}, "run_times": ["melt and quench of 2 cells with the learned potential PET-MAD, 64 runs (186 atoms): 2,496 to 8,073 s each on 4 vCPUs (AMD EPYC, Intel Xeon).", "r²SCAN relaxation, 127 runs (186 atoms): 136 to 1,476 s each on 16 vCPUs (AMD EPYC, Intel Xeon).", "HSE06 single point, 4 runs (186 atoms): 783 to 1,793 s each on 16 vCPUs (AMD EPYC, Intel Xeon)."]}